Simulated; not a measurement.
{"formula": "Rb2S", "space_group": "Fm-3m", "property": "electronic permittivity and Born charges", "method": {"name": "HSE06 perturbation theory, with the ions held, on the structure from r²SCAN+rVV10", "program": "dft", "known_error": "In our tests of HSE06 on 19 crystals without moments, the electronic permittivity was typically 2% from the measured one, and at worst 35% too low."}, "notes": ["The indices and the reflectance, at normal incidence, hold well below the gap and above the vibrations, and the polarisability is by Clausius and Mossotti's relation.", "The structure's stability wasn't tested in HSE06.", "The remaining notes are on the crystal's structure and ground state.", "The gap in r²SCAN+rVV10 is typically 20 to 30% too narrow, by our tests."], "structure": {"cell": {"a": 7.707}, "sites": [["Rb", "8c", 0.25, 0.25, 0.25], ["S", "4a", 0, 0, 0]], "relaxed_in": "r²SCAN+rVV10", "starting_structure": "a measured one from the Crystallography Open Database"}, "values": {"electronic_permittivity": 2.92, "refractive_index": 1.71, "principal_refractive_indices": [1.709, 1.709, 1.709], "birefringence": 0.0, "reflectance_below_the_gap": 0.068, "electronic_polarisability_Å3_per_formula_unit": 10.7, "electronic_permittivity_tensor": [[2.92, 0, 0], [0, 2.92, 0], [0, 0, 2.92]], "born_charges_e": [{"site": "Rb", "mean": 1.01}, {"site": "S", "mean": -2.02}]}, "ground_state": {"method": "r²SCAN+rVV10", "program": "dft", "energy_above_hull_meV_per_atom": 0, "magnetic_order": "none"}, "run_times": {"this_property": ["HSE06 single point (3 atoms, 4×4×4 k-mesh): 5 s on 16 vCPUs (AMD EPYC).", "HSE06 DFPT permittivity and Born charges with their ground state (3 atoms, 4×4×4 k-mesh, further k-points of its own for the field's response): 14 s on 16 vCPUs (AMD EPYC).", "Together these used 5.1 vCPU-minutes."]}}